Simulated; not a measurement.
{"formula": "BaCoP2O7", "space_group": "P-1", "property": "vacancy", "of": {"defect": "Ba vacancy", "charge": 0}, "method": {"name": "r²SCAN+U (U = 2.3 eV on Co) supercell, relaxed in a fixed cell", "program": "dft", "known_error": ""}, "notes": ["It is in an antiferromagnetic supercell of 88 atoms that repeats every 10.4 Å.", "In the compound the chemical potential of Ba is at most its element's, and wherever it is lower, the vacancy costs less by as much.", "Only the neutral defect was calculated, though in a crystal with a gap a charged one may cost less.", "The remaining notes are on the crystal's structure and ground state.", "In our tests on oxides, the gap in r²SCAN with a U missed measured ones by 0.5 eV on average, and was about as often too wide as too narrow.", "r²SCAN+U can choose the wrong magnetic order, or give one to a crystal that really has none."], "structure": {"cell": {"a": 5.337, "b": 7.33, "c": 7.596, "alpha": 102.75, "beta": 91.89, "gamma": 94.03}, "sites": [["Ba", "2i", 0.2037, 0.2761, 0.4316], ["Co", "2i", 0.1975, 0.1157, 0.8958], ["P", "2i", 0.2912, 0.6884, 0.9008], ["P", "2i", 0.2995, 0.7682, 0.2869], ["O", "2i", 0.0722, 0.8867, 0.2999], ["O", "2i", 0.1048, 0.8438, 0.9105], ["O", "2i", 0.2123, 0.52, 0.7554], ["O", "2i", 0.2726, 0.6262, 0.0912], ["O", "2i", 0.2957, 0.6511, 0.4272], ["O", "2i", 0.4394, 0.2278, 0.1059], ["O", "2i", 0.4533, 0.1113, 0.7032]], "relaxed_in": "r²SCAN+U (U = 2.3 eV on Co)", "starting_structure": "a measured one from the Crystallography Open Database"}, "values": {"formation_energy_with_its_atom_put_in_its_element_eV": 10.64, "element_as": "bcc Ba (space group Im-3m)", "change_of_net_moment_muB": 2.0}, "ground_state": {"method": "r²SCAN+U", "program": "dft", "energy_above_hull_meV_per_atom": 0, "magnetic_order": "antiferromagnetic"}, "notes_on_the_results": {"notes": ["Relaxing moves the nearest atoms: 10 O by 0.02 to 0.22 Å outwards.", "The crystal's gap in r²SCAN+U is 3.85 eV, and the vacancy leaves 4.0 empty states in it, about 1.0 eV above the valence band (from 0.7 to 1.2 eV in this cell), and 2.0 empty states in it, about 1.6 eV above the valence band, and 2.0 empty states in it, about 2.7 eV above the valence band.", "If Ba's charge in the crystal is +2, as was assumed, its vacancy leaves two holes. A U can hold them on single atoms, so relaxations were started with them on chosen atoms, and with none chosen. In the lowest, they go partly to 2 Co at 4.0 Å from the empty site. The moment within those atoms' spheres is 2.9 μB, against 2.6 in the crystal. Of the four starts, three ended in that state. The start on 1 Co at 3.8 Å and 1 Co at 4.0 Å ended with them on 1 Co at 3.8 Å and 1 Co at 4.0 Å, 0.12 eV higher. No start put a lone hole on a single anion. Other placements may be lower.", "A learned potential (PET-OMat) gave DFT its first guess, and found no other low minimum by pushing the atoms around this vacancy. Two further starting structures for DFT had a new bond between two of the vacancy's anions. Those gave no clearly lower form."]}, "run_times": {"this_property": ["The learned potential PET-OMat, relaxations of a supercell with a vacancy (87 atoms, 1 defect position): 3.3 min on 16 vCPUs (AMD EPYC).", "r²SCAN+U relaxation in a fixed cell, 13 runs (6 k-points, spin-polarised): from 1.7 min (88 atoms, 6 steps) to 9.8 min (87 atoms, 24 steps) on 16 vCPUs, summing to 75 min.", "r²SCAN+U single point, 3 runs (spin-polarised): from 17 s (44 atoms, 12 k-points) to 1.8 min (87 atoms, 18 k-points) on 16 vCPUs (AMD EPYC), summing to 2.7 min.", "Together these used 22 vCPU-hours.", "Its runs, timed or not, include those on the perfect crystal, but not any shared ones behind its element's energy."]}}